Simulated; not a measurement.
{"formula": "VFeRuGe", "space_group": "F-43m", "property": "magnetocrystalline anisotropy and orbital moments", "method": {"name": "r²SCAN with spin–orbit coupling, in the projected form, by second variation, summed by tetrahedra", "program": "dft", "known_error": "On 20 ferromagnetic metals in our tests, given their measured structures and orders, it had the measured easy direction for 16 and the anisotropy constant within a factor of two for 10, but another order can reverse its sign. r²SCAN has no unique form for spins that can tilt. On 60 random magnets with small cells, in the DFT code but with smearing, older PAW data and coarser k-meshes, the spin–orbit part in its multicollinear form, which we trust less, differed from the projected form's by a median of 21%, and had the other sign for 6. In the projected form, second variation came within 10% of self-consistent runs for 56 of the 58 of those that had both."}, "notes": ["The anisotropy is for 0 K, and includes the dipolar energy. We haven't tested the orbital moments against measurements.", "The remaining notes are on the crystal's structure and ground state.", "r²SCAN puts the magnetic metals Cr, Fe and Co too low in energy beside many of their compounds, so one that has been made can seem unstable, most of all where that element is among its competing phases.", "r²SCAN can give a metal moments that are too large, or that the real one lacks, and can choose the wrong order."], "caution": "The crystal's structure or ground state is in some doubt; see the notes after the results.", "structure": {"cell": {"a": 5.903}, "sites": [["V", "4a", 0, 0, 0], ["Fe", "4c", 0.25, 0.25, 0.25], ["Ru", "4d", 0.75, 0.75, 0.75], ["Ge", "4b", 0.5, 0.5, 0.5]], "relaxed_in": "r²SCAN", "starting_structure": "a calculated one from the Open Quantum Materials Database"}, "values": {"anisotropy_constant_MJ_per_m3": -0.28, "anisotropy_energy_meV_per_magnetic_atom": -0.088, "easy_plane_at_right_angles_to": "c", "direction_is_clear_of_the_k_point_error": true, "orbital_moments_μB": {"spins along c": {"Fe": 0.037, "Ru": 0.006}, "spins along a": {"Fe": 0.037, "Ru": 0.002}}}, "ground_state": {"method": "r²SCAN", "program": "dft", "energy_above_hull_meV_per_atom": 70, "magnetic_order": "antiferromagnetic"}, "notes_on_the_results": {"notes": ["In the calculated order, spins are opposed in 2/3 of the Fe–Fe pairs at 4.17 Å and in none at 5.90 Å. The real crystal's pattern can be another.", "Spin–orbit coupling is added to the collinear state by second variation. In r²SCAN the spin moments within atomic spheres are Fe ±2.24, Ru ±0.07 μB.", "The spins lie in the plane at right angles to c. Along c they cost 0.088 meV per magnetic atom more, so K = −0.275 MJ/m³, to within about 0.019 from the k-points and how they are summed. The order has less symmetry than the crystal, and this is for the domain whose spins are reversed by the shortest step along [011] and kept by that along [110].", "In meV per magnetic atom, the energy along a less that along c is made of −0.081 from spin–orbit coupling in second variation with smearing, +0.010 from removing the smearing and −0.017 from the dipolar fields between the atoms (without a sample's shape). Half the change in each element's spin–orbit energy is V −0.002, Fe −0.032, Ru −0.038, Ge −0.004. That splits what two elements cause together equally between them, and would add up to the first part if second order were exact.", "Orbital moments are means over a site's atoms, projected on orthogonalised (Löwdin) atomic orbitals, in second variation, and positive where parallel to the atom's spin.", "The dipolar part is summed over the spin density of the run without spin–orbit coupling. It leaves out each atom's field on itself, taking an atom to be all the points that lie nearest to it.", "In its projected form, r²SCAN sees the spin density only along the direction that is being tested, so a tilt of the spins away from that direction has no exchange field.", "The finest k-mesh has 3,456 points. The directions' energies are summed on it by tetrahedra, which have no smearing but converge more slowly with the k-mesh. The density, the spin and orbital moments and the elements' shares have a Gaussian smearing of 0.1 eV. The PAW data and the cutoff, of 561 eV, are the defaults of the DFT code.", "The remaining notes are on the crystal's structure and ground state.", "In its magnetic order, a distortion strains the crystal by up to 3.0%, which is averaged out in the structure that is given."]}, "run_times": {"this_property": ["r²SCAN single point (8 atoms, 432 k-points, spin-polarised): 42 s on 4 vCPUs (Intel Xeon).", "NumPy and SciPy, dipolar sum over the spin density: 4 s on 4 vCPUs (Intel Xeon).", "r²SCAN single point with force-theorem magnetic anisotropy, continued from the converged state (8 atoms, 432 k-points, 3,456-point k-mesh for the non-self-consistent bands, spin-polarised): 5.8 min on 4 vCPUs (Intel Xeon).", "Together these used 26 vCPU-minutes."]}}